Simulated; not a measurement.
{"formula": "SrCaBiI", "space_group": "R-3m", "property": "orbital make-up of the electronic states", "method": {"name": "r²SCAN+rVV10, with Löwdin's projections of the states", "program": "our DFT code", "known_error": "In our tests on 61 crystals, our DFT code and VASP agreed within 0.05 eV on a centre and 1 point on a share nine times in ten, but another choice of orbitals often changes a share by 10 to 60% of itself, and typically moves a centre by 0.1 eV, or by 0.3 for an early metal's d and 0.7 for a metal's p."}, "notes": ["Our DFT code projects the states on free atoms' orbitals, made orthogonal by Löwdin's method, and our own script averages over energy, so counts and shares are approximate.", "A shell's centre is the mean energy of the middle 80% of its filled states, over all its element's atoms, and its marks are the means around their 10% and 90% points. Its count includes its share of the bonds, so a formally empty shell has one too.", "Energies are from the valence-band top, and states are counted down to −17 eV. A shell may have gaps between its marks, so its centre is a mean and needn't be a level. Weight in a distant band can pull a mark far out, and the centre too.", "The shares of the highest filled and the lowest empty state are means over any states that are degenerate with them. Those within 0.3 eV can differ, since a flatter band nearby can outweigh that state.", "The rest of the states lies in shells that aren't named, such as most elements' outer s, or in no orbital, as between the atoms. Most metals' empty p shells aren't projected on, so their neighbours' counts and shares take in part of that weight.", "The empty d shells of Sr and Ca are projected on for the shares, and not for the counts.", "The d shells of Sr and Ca are wide enough to take in part of the neighbours' states, so their weight in the filled states can be too high.", "These states are calculated without spin–orbit coupling, which would split Bi 6p and I 5p.", "The remaining notes are on the crystal's structure and ground state.", "Without spin–orbit coupling, the gap in r²SCAN+rVV10 of a compound of Pb, Bi or Po can be far wider than the real one, as it is in PbTe and Bi₂Te₃.", "With spin–orbit coupling a gap in r²SCAN+rVV10 is usually too narrow, so it needn't be nearer the real one than the gap without."], "structure": {"cell": {"a": 5.126, "c": 42.659}, "sites": [["Sr", "6c", 0, 0, 0.0965], ["Ca", "6c", 0, 0, 0.306], ["Bi", "6c", 0, 0, 0.3837], ["I", "6c", 0, 0, 0.2013]], "relaxed_in": "r²SCAN+rVV10", "starting_structure": "a calculated one from the Alexandria database"}, "values": {"filled_shells": {"Bi 6s": {"electrons_per_atom": 1.8, "centre_eV": -9.23, "lower_mark_eV": -9.4, "upper_mark_eV": -9.1}, "Bi 6p": {"electrons_per_atom": 5.0, "centre_eV": -0.55, "lower_mark_eV": -1.7, "upper_mark_eV": -0.1}, "I 5p": {"electrons_per_atom": 5.7, "centre_eV": -2.54, "lower_mark_eV": -3.1, "upper_mark_eV": -1.7}}, "shares_within_0.3_eV_of_the_valence_band_top_percent": {"Bi 6p": 71, "Ca 3d": 14, "Sr 4d": 9, "I 5p": 4, "the rest": 2}, "shares_within_0.3_eV_of_the_conduction_band_bottom_percent": {"Ca 3d": 62, "Sr 4d": 18, "Bi 6p": 2, "I 5p": 2, "the rest": 16}, "shares_of_the_highest_filled_state_percent": {"Bi 6p": 69, "Ca 3d": 20, "Sr 4d": 5, "I 5p": 4, "the rest": 1}, "shares_of_the_lowest_empty_state_percent": {"Ca 3d": 39, "Sr 4d": 38, "I 5p": 2, "Bi 6p": 2, "Bi 6s": 1, "the rest": 19}}, "ground_state": {"method": "r²SCAN+rVV10", "program": "our DFT code", "energy_above_hull_meV_per_atom": 48, "magnetic_order": "none"}, "run_times": {"this_property": ["Our DFT code, r²SCAN+rVV10 single point with density of states, 2 runs (8 atoms, 6×6×6 k-mesh, 13×13×13 k-mesh for the density of states): 42 to 54 s each on 16 vCPUs (Intel Xeon).", "Of these, the runs added for the analysis of the shells (methods run: r²SCAN+rVV10) used 11 vCPU-minutes.", "Of these, the runs added for the analysis of the band edges (methods run: r²SCAN+rVV10) used 14 vCPU-minutes.", "A calculation may also rest on runs that weren't added for it."]}}